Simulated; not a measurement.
{"material": "monolayer WS₂ on HfN(100)", "family": "contacts to monolayer semiconductors", "design": {"channel": "WS2", "contact": "HfN", "face": null}, "system": "monolayer WS₂ on HfN(100)", "channel": "WS₂", "contact": "HfN", "contact_structure": "rock salt", "contact_face": "(100)", "method": "One unstrained sheet on a slab of the contact, relaxed in r²SCAN+rVV10 by our DFT code, with 0.1 eV of Gaussian smearing, from a structure that the learned potential PET-MAD had chosen and relaxed. The free sheet's HSE06 band edges, with spin–orbit shifts from r²SCAN in VASP, are placed by the electrostatic potential at the sheet's innermost atoms. The values are the cells' weighted mean.", "check_against_measurements": {"summary": "Against published spectra of 18 monolayers on clean conductors (such as those of Bruix et al.), hole barriers were 0.20 eV off (root mean square, and 0.64 at worst), and the change from one channel to another 0.13 eV off, while three monolayer transistors' electron barriers (Xing et al. and Liu et al.) were 0.16 to 0.63 eV under the calculated ones. The change from one contact to another is much less sure: in those spectra it was 0.23 eV off, no better than predicting no change (0.20), and in devices, mostly of thicker flakes that were calculated as one sheet, it was 0.34 eV off against 0.42, a gain that rests on one laboratory's series, with only 5 of 14 large calculated changes measured at half their size or more. One more measured contact gave no result, as its relaxation didn't settle. A later comparison, with one spectrum each of MoSSe, WSSe, PtTe₂, phosphorene, arsenene and PbI₂ (such as that of Sakano et al.), was worse: their hole barriers were 0.38 eV off (0.73 for phosphorene), and a change of channel 0.41 eV, against 0.73 for predicting none. Beyond those, only the dichalcogenides of Mo and W, PtSe₂, InSe and GaSe were compared. The other properties, the metallic compounds and most of the other contacts weren't.", "properties": {"electron barrier": {"bar": "missed, with an error of 0.23 eV in a change of contact in spectra, against 0.20 for predicting no change, though it met the bar in devices and, over all the spectra, for a change of channel", "least_change_taken_as_resolved": "0.45 eV"}, "hole barrier": {"bar": "missed, with an error of 0.23 eV in a change of contact in spectra, against 0.20 for predicting no change, though it met the bar in devices and, over all the spectra, for a change of channel", "least_change_taken_as_resolved": "0.45 eV"}}, "failed": {"a barrier's change between two contacts, against spectra": "an error in a change of 0.23 eV, against a bar of 0.40 and 0.20 for predicting no change, though it beat that against devices"}}, "limits": "This is an ideal, clean and static contact to an undoped sheet, unlike a metal that is evaporated straight onto one. The free sheet's edges are moved rigidly, which leaves out the contact's screening of the gap and the mixing of their states. Barriers read from transistors can be far lower. Only pure Fe, Co and Ni have spin, and no charge density wave is looked for. The sheet can shift one thin slab's work function by up to about 0.3 eV.", "caution": "Some of these results are doubtful; see the notes after them.", "definitions": "The electron barrier is the sheet's conduction edge less the Fermi level, and the hole barrier the Fermi level less its valence edge. The spacing is between the two facing planes of atoms. The work of separation parts the two without letting either relax.", "free_sheet": {"structure": "2H", "lattice_A": [3.17, 3.17], "ionisation_energy_eV": 5.89, "electron_affinity_eV": 3.823}, "values": {"electron_barrier_eV": 0.259, "hole_barrier_eV": 1.807, "work_function_of_slab_underside_eV": 2.268, "vacuum_level_change_on_adding_sheet_eV": 1.877, "rigid_work_of_separation_J_per_m2": 1.163, "spacing_between_outer_planes_A": 2.831}, "cells": [{"contact_thickness": "4 planes", "contact_strains": [0.0318, -0.0072], "area_A2": 52.2, "weight": 0.5, "values": {"electron_barrier_eV": 0.31, "hole_barrier_eV": 1.756, "work_function_of_slab_underside_eV": 2.251, "vacuum_level_change_on_adding_sheet_eV": 1.951, "rigid_work_of_separation_J_per_m2": 1.211, "spacing_between_outer_planes_A": 2.823}, "largest_force_eV_per_A": 0.034, "structure_from_learned_potential": {"cell_A": [[3.17, 0.0, 0.0], [0.0, 16.469, 0.0], [0.0, 0.0, 27.001]], "symbols": ["W", "S", "S", "W", "S", "S", "W", "S", "S", "W", "S", "S", "W", "S", "S", "W", "S", "S", "Hf", "Hf", "Hf", "Hf", "Hf", "N", "N", "N", "N", "N", "Hf", "Hf", "Hf", "Hf", "Hf", "N", "N", "N", "N", "N", "Hf", "Hf", "Hf", "Hf", "Hf", "N", "N", "N", "N", "N", "Hf", "Hf", "Hf", "Hf", "Hf", "N", "N", "N", "N", "N"], "positions_A": [[2.368, 0.594, 18.179], [2.394, 2.327, 19.864], [2.42, 2.526, 16.734], [3.984, 3.332, 18.355], [3.968, 5.11, 20.001], [3.951, 5.205, 16.876], [2.38, 6.061, 18.453], [2.389, 7.941, 19.961], [2.409, 7.818, 16.831], [3.974, 8.789, 18.347], [3.956, 10.707, 19.795], [3.925, 10.506, 16.66], [2.368, 11.526, 18.169], [2.393, 13.405, 19.671], [2.424, 13.322, 16.546], [3.983, 14.297, 18.093], [3.957, 16.089, 19.704], [3.924, 16.191, 16.575], [-0.05, 13.178, 13.805], [0.045, 9.893, 13.804], [-0.006, 6.589, 13.793], [-0.037, 3.281, 13.799], [0.054, -0.01, 13.805], [1.589, 14.821, 13.772], [1.593, 11.538, 13.777], [1.581, 8.243, 13.796], [1.59, 4.931, 13.808], [1.581, 1.635, 13.785], [1.585, 14.822, 11.541], [1.585, 11.529, 11.541], [1.585, 8.235, 11.541], [1.585, 4.941, 11.541], [1.585, 1.647, 11.541], [0.0, 0.0, 11.661], [0.0, 13.176, 11.661], [0.0, 9.882, 11.661], [0.0, 6.588, 11.661], [0.0, 3.294, 11.661], [0.0, 0.0, 9.351], [0.0, 13.176, 9.351], [0.0, 9.882, 9.351], [0.0, 6.588, 9.351], [0.0, 3.294, 9.351], [1.585, 1.647, 9.271], [1.585, 14.822, 9.271], [1.585, 11.529, 9.271], [1.585, 8.235, 9.271], [1.585, 4.941, 9.271], [1.585, 1.647, 7.172], [1.585, 14.822, 7.172], [1.585, 11.529, 7.172], [1.585, 8.235, 7.172], [1.585, 4.941, 7.172], [0.0, 3.294, 7.0], [0.0, 0.0, 7.0], [0.0, 13.176, 7.0], [0.0, 9.882, 7.0], [0.0, 6.588, 7.0]]}, "structure_after_dft": {"cell_A": [[3.17, 0.0, 0.0], [0.0, 16.469, 0.0], [0.0, 0.0, 27.001]], "symbols": ["W", "S", "S", "W", "S", "S", "W", "S", "S", "W", "S", "S", "W", "S", "S", "W", "S", "S", "Hf", "Hf", "Hf", "Hf", "Hf", "N", "N", "N", "N", "N", "Hf", "Hf", "Hf", "Hf", "Hf", "N", "N", "N", "N", "N", "Hf", "Hf", "Hf", "Hf", "Hf", "N", "N", "N", "N", "N", "Hf", "Hf", "Hf", "Hf", "Hf", "N", "N", "N", "N", "N"], "positions_A": [[2.34, 0.69, 18.109], [2.396, 2.376, 19.814], [2.425, 2.583, 16.606], [3.988, 3.345, 18.277], [3.953, 5.127, 19.92], [3.939, 5.236, 16.795], [2.367, 6.098, 18.383], [2.392, 7.96, 19.9], [2.41, 7.837, 16.742], [3.977, 8.792, 18.282], [3.943, 10.719, 19.72], [3.916, 10.518, 16.589], [2.358, 11.569, 18.11], [2.406, 13.426, 19.63], [2.434, 13.34, 16.468], [4.0, 14.27, 18.043], [3.928, 16.121, 19.604], [3.902, 16.207, 16.524], [-0.036, 13.179, 13.812], [0.038, 9.897, 13.818], [-0.002, 6.592, 13.807], [-0.036, 3.276, 13.819], [0.037, -0.01, 13.818], [1.585, 14.823, 13.771], [1.593, 11.537, 13.772], [1.577, 8.24, 13.788], [1.59, 4.937, 13.792], [1.578, 1.629, 13.776], [1.585, 14.822, 11.532], [1.585, 11.529, 11.532], [1.585, 8.235, 11.532], [1.585, 4.941, 11.532], [1.585, 1.647, 11.532], [0.0, 0.0, 11.7], [0.0, 13.176, 11.7], [0.0, 9.882, 11.7], [0.0, 6.588, 11.7], [0.0, 3.294, 11.7], [0.0, 0.0, 9.411], [0.0, 13.176, 9.411], [0.0, 9.882, 9.411], [0.0, 6.588, 9.411], [0.0, 3.294, 9.411], [1.585, 1.647, 9.27], [1.585, 14.822, 9.27], [1.585, 11.529, 9.27], [1.585, 8.235, 9.27], [1.585, 4.941, 9.27], [1.585, 1.647, 7.209], [1.585, 14.822, 7.209], [1.585, 11.529, 7.209], [1.585, 8.235, 7.209], [1.585, 4.941, 7.209], [0.0, 3.294, 7.06], [0.0, 0.0, 7.06], [0.0, 13.176, 7.06], [0.0, 9.882, 7.06], [0.0, 6.588, 7.06]]}}, {"contact_thickness": "5 planes", "contact_strains": [0.0318, -0.0072], "area_A2": 52.2, "weight": 0.5, "values": {"electron_barrier_eV": 0.208, "hole_barrier_eV": 1.859, "work_function_of_slab_underside_eV": 2.286, "vacuum_level_change_on_adding_sheet_eV": 1.804, "rigid_work_of_separation_J_per_m2": 1.115, "spacing_between_outer_planes_A": 2.839}, "largest_force_eV_per_A": 0.029, "structure_from_learned_potential": {"cell_A": [[3.17, 0.0, 0.0], [0.0, 16.469, 0.0], [0.0, 0.0, 29.273]], "symbols": ["W", "S", "S", "W", "S", "S", "W", "S", "S", "W", "S", "S", "W", "S", "S", "W", "S", "S", "Hf", "Hf", "Hf", "Hf", "Hf", "N", "N", "N", "N", "N", "Hf", "Hf", "Hf", "Hf", "Hf", "N", "N", "N", "N", "N", "Hf", "Hf", "Hf", "Hf", "Hf", "N", "N", "N", "N", "N", "Hf", "Hf", "Hf", "Hf", "Hf", "N", "N", "N", "N", "N", "Hf", "Hf", "Hf", "Hf", "Hf", "N", "N", "N", "N", "N"], "positions_A": [[3.967, 16.468, 20.631], [3.952, 18.25, 22.273], [3.936, 18.334, 19.147], [5.534, 19.196, 20.72], [5.545, 21.084, 22.217], [5.565, 20.945, 19.089], [3.96, 21.925, 20.599], [3.942, 23.846, 22.042], [3.911, 23.639, 18.907], [5.524, 24.663, 20.416], [5.549, 26.539, 21.922], [5.582, 26.465, 18.799], [3.969, 27.437, 20.348], [3.94, 29.219, 21.968], [3.906, 29.338, 18.838], [5.52, 30.201, 20.447], [5.546, 31.929, 22.139], [5.571, 32.134, 19.01], [0.058, 13.165, 16.07], [-0.055, 9.883, 16.069], [0.047, 6.6, 16.068], [-0.009, 3.296, 16.054], [-0.036, -0.012, 16.06], [1.582, 14.811, 16.056], [1.59, 11.526, 16.042], [1.591, 8.245, 16.047], [1.582, 4.951, 16.065], [1.59, 1.639, 16.08], [1.585, 14.822, 13.82], [1.585, 11.529, 13.82], [1.585, 8.235, 13.82], [1.585, 4.941, 13.82], [1.585, 1.647, 13.82], [0.0, 0.0, 13.898], [0.0, 13.176, 13.898], [0.0, 9.882, 13.898], [0.0, 6.588, 13.898], [0.0, 3.294, 13.898], [0.0, 0.0, 11.589], [0.0, 13.176, 11.589], [0.0, 9.882, 11.589], [0.0, 6.588, 11.589], [0.0, 3.294, 11.589], [1.585, 1.647, 11.576], [1.585, 14.822, 11.576], [1.585, 11.529, 11.576], [1.585, 8.235, 11.576], [1.585, 4.941, 11.576], [1.585, 1.647, 9.343], [1.585, 14.822, 9.343], [1.585, 11.529, 9.343], [1.585, 8.235, 9.343], [1.585, 4.941, 9.343], [0.0, 3.294, 9.315], [0.0, 0.0, 9.315], [0.0, 13.176, 9.315], [0.0, 9.882, 9.315], [0.0, 6.588, 9.315], [0.0, 3.294, 7.187], [0.0, 0.0, 7.187], [0.0, 13.176, 7.187], [0.0, 9.882, 7.187], [0.0, 6.588, 7.187], [1.585, 4.941, 7.0], [1.585, 1.647, 7.0], [1.585, 14.822, 7.0], [1.585, 11.529, 7.0], [1.585, 8.235, 7.0]]}, "structure_after_dft": {"cell_A": [[3.17, 0.0, 0.0], [0.0, 16.469, 0.0], [0.0, 0.0, 29.273]], "symbols": ["W", "S", "S", "W", "S", "S", "W", "S", "S", "W", "S", "S", "W", "S", "S", "W", "S", "S", "Hf", "Hf", "Hf", "Hf", "Hf", "N", "N", "N", "N", "N", "Hf", "Hf", "Hf", "Hf", "Hf", "N", "N", "N", "N", "N", "Hf", "Hf", "Hf", "Hf", "Hf", "N", "N", "N", "N", "N", "Hf", "Hf", "Hf", "Hf", "Hf", "N", "N", "N", "N", "N", "Hf", "Hf", "Hf", "Hf", "Hf", "N", "N", "N", "N", "N"], "positions_A": [[3.977, 16.477, 20.599], [3.951, 18.256, 22.236], [3.939, 18.34, 19.095], [5.533, 19.199, 20.681], [5.549, 21.086, 22.173], [5.565, 20.937, 19.03], [3.962, 21.925, 20.553], [3.93, 23.844, 21.992], [3.899, 23.628, 18.84], [5.513, 24.656, 20.371], [5.571, 26.538, 21.873], [5.603, 26.471, 18.753], [3.992, 27.448, 20.313], [3.935, 29.23, 21.929], [3.905, 29.352, 18.793], [5.515, 30.219, 20.414], [5.558, 31.941, 22.105], [5.58, 32.151, 18.958], [0.063, 13.166, 16.066], [-0.063, 9.89, 16.065], [0.054, 6.606, 16.07], [-0.006, 3.3, 16.053], [-0.044, -0.015, 16.059], [1.581, 14.808, 16.086], [1.585, 11.522, 16.073], [1.589, 8.244, 16.073], [1.587, 4.95, 16.085], [1.584, 1.642, 16.095], [1.585, 14.822, 13.847], [1.585, 11.529, 13.847], [1.585, 8.235, 13.847], [1.585, 4.941, 13.847], [1.585, 1.647, 13.847], [0.0, 0.0, 13.878], [0.0, 13.176, 13.878], [0.0, 9.882, 13.878], [0.0, 6.588, 13.878], [0.0, 3.294, 13.878], [0.0, 0.0, 11.602], [0.0, 13.176, 11.602], [0.0, 9.882, 11.602], [0.0, 6.588, 11.602], [0.0, 3.294, 11.602], [1.585, 1.647, 11.608], [1.585, 14.822, 11.608], [1.585, 11.529, 11.608], [1.585, 8.235, 11.608], [1.585, 4.941, 11.608], [1.585, 1.647, 9.37], [1.585, 14.822, 9.37], [1.585, 11.529, 9.37], [1.585, 8.235, 9.37], [1.585, 4.941, 9.37], [0.0, 3.294, 9.359], [0.0, 0.0, 9.359], [0.0, 13.176, 9.359], [0.0, 9.882, 9.359], [0.0, 6.588, 9.359], [0.0, 3.294, 7.228], [0.0, 0.0, 7.228], [0.0, 13.176, 7.228], [0.0, 9.882, 7.228], [0.0, 6.588, 7.228], [1.585, 4.941, 7.052], [1.585, 1.647, 7.052], [1.585, 14.822, 7.052], [1.585, 11.529, 7.052], [1.585, 8.235, 7.052]]}}], "notes_on_the_results": {"notes": ["the sheet is chemically bound, by over 1 J/m², so mixed states may lie in its gap, and the barriers only say where the free sheet's edges would lie"]}, "run_times": ["starting structure from the learned potential PET-MAD, 2 runs (58 to 68 atoms): 39 to 46 s each on 16 vCPUs (AMD EPYC).", "r²SCAN+rVV10 relaxation in our DFT code, 2 runs (58 to 68 atoms): 320 to 1,658 s each on 16 vCPUs (AMD EPYC, Intel Xeon).", "r²SCAN+rVV10 single point in our DFT code (58 atoms): 110 s on 16 vCPUs (AMD EPYC).", "r²SCAN+rVV10 single points on the whole and its two parts in our DFT code, 2 runs (58 to 68 atoms): 257 to 369 s each on 16 vCPUs (AMD EPYC, Intel Xeon).", "r²SCAN+rVV10 single point in our DFT code (68 atoms): 92 s on 60 vCPUs (AMD EPYC)."]}